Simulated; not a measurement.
{"formula": "Yb5Ag3", "space_group": "I4/mcm", "property": "relaxed structure and formation energy", "method": {"name": "r²SCAN", "program": "dft", "known_error": "On alloys and other crystals with few anions or none in our tests, it missed measured formation enthalpies by 0.05 eV per atom and volumes by 1.5% on average. Its competing phases and elements may have used any of our builds. Put on one zero, their energies agreed within 0.13 meV per atom in nine of ten, but about one magnetic run in fifty ended in another state."}, "notes": ["A learned potential took the relaxation's first steps, and DFT finished it. No distortion of lower symmetry was looked for, except any that an order of spins or orbitals brings, so the crystal may be unstable against one.", "The hull is built from a list of measured and predicted phases of these elements, in the same method. Most of those were relaxed by a learned potential and then loosely by DFT, which in a few left the potential's cell as it was.", "In our tests the cohesive energies of 22 transition metals missed by 0.4 eV per atom on average, and a compound carries its elements' errors in proportion.", "The states at the Fermi level are averaged over about 0.1 eV.", "A label such as Yb1 counts that element's sites, in the structure's order.", "The formation energy is relative to fcc Yb and fcc Ag.", "Our list of phases has no other structure of this formula, so none was compared.", "r²SCAN binds trivalent Yb too weakly, by about 0.6 eV for each Yb atom beyond its usual error, and divalent YbCl₂ by 0.4, in our tests against measurement. It also puts Yb's filled 4f levels too high, which narrows the gap of a compound of divalent Yb or closes it."], "caution": "Some of these results are doubtful; see the notes after them.", "values": {"formation_energy_eV_per_atom": -0.289, "energy_above_hull_meV_per_atom": 3, "cohesive_energy_eV_per_atom": 2.63, "band_gap_eV": 0.0, "states_at_fermi_level_per_eV_per_atom": 0.97, "unenhanced_sommerfeld_coefficient_mJ_per_K2_per_mol_of_atoms": 2.29, "density_g_per_cm3": 9.07, "volume_Å3_per_atom": 27.21, "magnetic_order": "none", "formation_energy_with_spin_orbit_eV_per_atom": -0.292, "band_gap_with_spin_orbit_eV": 0.0, "states_at_fermi_level_with_spin_orbit_per_eV_per_atom": null, "dimensions_of_bonding": 3, "is_polar": false, "nearest_neighbours_Å": {"Ag–Ag": 2.81, "Yb–Ag": 3.05}, "neighbours": {"Yb1": "6 Ag (4 at 3.05 and 2 at 3.62 Å) and 8 Yb at 3.59 Å", "Yb2": "5 Ag (1 at 3.09, 2 at 3.14 and 2 at 3.25 Å) and 6 Yb at 3.49 to 3.95 Å", "Ag1": "10 Yb (8 at 3.25 and 2 at 3.62 Å)", "Ag2": "1 Ag at 2.81 Å and 8 Yb (2 at 3.05, 2 at 3.09 and 4 at 3.14 Å)"}, "lowest_mixture_of_other_formulas": [{"formula": "Yb3Ag2", "space_group": "P4/mbm", "share_of_atoms": 0.938, "formation_energy_eV_per_atom": -0.31, "structure_is_from": "the Materials Project"}, {"formula": "Yb", "space_group": "Im-3m", "share_of_atoms": 0.062, "formation_energy_eV_per_atom": -0.024, "lies_below_the_elements_reference": true, "structure_is_from": "the Materials Project"}], "energy_above_that_mixture_meV_per_atom": 3}, "measured": ["Measured at an unlisted temperature: a = 7.942 Å and c = 14.881 Å (Palenzona, Journal of the Less Common Metals, 1970; COD 1510043). The relaxed volume is 7.3% smaller. In the measured cell, the relaxed fractional coordinates put every atom within 0.07 Å of its measured place. One Ag atom's nearest Ag in the measured crystal lies at 2.74 Å, and in the relaxed one those two lie 2.81 Å apart. Either the calculation or the measurement may be at fault, since published coordinates are often much less sure than the cell.", "Measured: density 8.41 g/cm³ (Cr5B3 type, X-ray density, X-ray diffraction).", "Measured: volume 29.33 Å³/atom (diffraction)."], "structure": {"cell": {"a": 7.758, "c": 14.463}, "sites": [["Yb", "4c", 0, 0, 0], ["Yb", "16l", 0.167, 0.667, 0.1469], ["Ag", "4a", 0, 0, 0.25], ["Ag", "8h", 0.3718, 0.8718, 0]], "relaxed_in": "r²SCAN", "before_relaxation": {"source": "a measured one from the Crystallography Open Database", "space_group": "I4/mcm", "cell": {"a": 7.942, "c": 14.881}, "sites": [["Yb", "4c", 0, 0, 0], ["Yb", "16l", 0.164, 0.664, 0.15], ["Ag", "4a", 0, 0, 0.25], ["Ag", "8h", 0.378, 0.878, 0]]}}, "notes_on_the_results": {"notes": ["The values with spin–orbit coupling rest on a further run, with no atom moved. All the others leave it out. The states vary steeply with energy near the Fermi level, so their average can be far from the density at that level itself.", "Its volume ends 7% smaller than in the measured structure from which it began, which is beyond the usual error.", "The relaxed crystal is itself among the listed phases, one from the Materials Project, and the Materials Project or the COD lists a sample in its space group.", "No lower state came from starting with parallel or opposed spins."]}, "run_times": {"relaxation_and_ground_state": ["r²SCAN single point, 8 runs (16 atoms): from 14 s (75 k-points, light settings) to 35 s (200 k-points) on 4 vCPUs (AMD EPYC), summing to 3.4 min.", "r²SCAN single point, 4 runs (spin-polarised, light settings): from 16 s (16 atoms, 75 k-points) to 36 s (32 atoms, 64 k-points) on 16 vCPUs (AMD EPYC), summing to 92 s.", "r²SCAN relaxation (16 atoms, 75 k-points, 5 steps): 15 s on 16 vCPUs (AMD EPYC).", "r²SCAN single point with band energies (16 atoms, 5×5×5 k-mesh, bands at 70 k-points): 24 s on 16 vCPUs (AMD EPYC).", "r²SCAN single point with density of states (16 atoms, 75 k-points, 600-point k-mesh for the density of states): 19 s on 16 vCPUs (AMD EPYC).", "r²SCAN+SOC single point with density of states (16 atoms, 75 k-points, 600-point k-mesh for the density of states): 70 s on 16 vCPUs (AMD EPYC).", "Together these used 72 vCPU-minutes."]}}